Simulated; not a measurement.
{"formula": "Sm3SbO3", "space_group": "C2/m", "property": "lattice thermal conductivity", "of": {"temperature_K": 300}, "method": {"name": "the phonons' Boltzmann equation with three-phonon, four-phonon and isotope scattering, and wave-like tunnelling between branches, on forces from r²SCAN", "program": "Our DFT code, phono3py 4.13 and FourPhonon 1.3, with our own scripts for the force constants", "known_error": "In our test of r²SCAN near 300 K on 44 crystals that are bonded in three dimensions, it lay typically 13% above single crystals' measured values and 50% above polycrystals', and one in ten was off by a factor of 2."}, "notes": ["The conductivity is a mean over directions, for the perfect lattice as it is at 0 K, whether or not that survives to this temperature.", "The force constants were fitted to the forces in 100 randomly displaced supercells, with Born charges found by perturbation theory in our DFT code with r²SCAN.", "The strongest bonds set the cubic forces' share, which says little of a loosely held atom.", "The carriers' medians are weighted by the heat that each mode carries, and that of the free path needn't be the product of the other two. These medians follow whichever modes still carry the heat, so more scattering can raise them.", "The carriers' speed along a direction is only its part that way, and the figures that name no direction are of the mean.", "Branches are counted from the lowest at each wavevector.", "The phonons' mesh has 650 wavevectors, and a listed mode's share of the heat is that of all its equivalent wavevectors together. The modes nearest Γ also stand for the longer waves that the mesh misses, so their shares, and those of the lowest frequencies, depend on the mesh.", "Tunnelling between branches is in the conductivity, and is left out of the shares of the heat and of the medians.", "The 4f levels of Sm, which scatter phonons and hold heat in a real crystal, are left out.", "An element's sites are numbered in the order in which the structure lists them.", "Wavevectors q are in the reciprocal axes of the conventional cell.", "Our tests of these vibrations against measurement had no crystal with a partly filled 4f shell in the core.", "The values leave out spin–orbit coupling.", "The remaining notes are on the crystal's structure and ground state.", "Sm is calculated as trivalent, with its 4f electrons held in the core, so their moment and levels are left out. Its PAW file is pslibrary's, regenerated with an added f projector that was set by agreement with VASP.", "Sm's empty 4f level may really lie below the conduction band, and narrow the gap.", "The ground state's values with spin–orbit coupling are our DFT code's without it, plus the changes that VASP finds in r²SCAN, since our DFT code can't add it with our PAW files that hold 4f electrons in the core."], "structure": {"cell": {"a": 13.421, "b": 3.962, "c": 11.985, "beta": 118.65}, "sites": [["Sm", "4i", 0.1196, 0, 0.442], ["Sm", "4i", 0.1287, 0, 0.8987], ["Sm", "4i", 0.3446, 0, 0.7931], ["Sb", "4i", 0.379, 0, 0.3188], ["O", "4i", 0.0638, 0, 0.1991], ["O", "4i", 0.3105, 0, 0.5898], ["O", "4i", 0.3382, 0, 0.9876]], "relaxed_in": "r²SCAN", "starting_structure": "a measured one from the Crystallography Open Database"}, "values": {"conductivity_W_per_m_K": 2.7, "conductivity_by_axis_W_per_m_K": {"a": 2.3, "b": 3.8, "c": 2.0}, "principal_conductivities_W_per_m_K": [1.9, 2.3, 3.8], "isotopically_pure_conductivity_W_per_m_K": 2.7, "conductivity_in_100_nm_grains_W_per_m_K": 2.0, "conductivity_by_axis_within_one_100_nm_grain_W_per_m_K": {"a": 1.6, "b": 2.9, "c": 1.4}, "frequency_below_which_heat_is_carried_in_100_nm_grains_cm-1": {"50%": 60, "90%": 155}, "percent_of_heat_by_the_lowest_three_branches_in_100_nm_grains": 51, "lattice_thermal_diffusivity_mm2_per_s": 1.5, "isochoric_heat_capacity_MJ_per_m3_K": 1.82, "heat_carriers": {"median_free_path_nm": 23, "median_speed_km_per_s": 2.1, "median_lifetime_ps": 10, "percent_of_heat_capacity_that_carries_half_the_heat": 1.1}, "heat_carriers_along_the_best_direction": {"median_speed_km_per_s": 1.6, "median_lifetime_ps": 8.3, "percent_of_heat_capacity_that_carries_half_the_heat": 1.1}, "heat_carriers_along_the_worst_direction": {"median_speed_km_per_s": 1.4, "median_lifetime_ps": 11, "percent_of_heat_capacity_that_carries_half_the_heat": 0.54}, "frequency_below_which_heat_is_carried_cm-1": {"50%": 47, "90%": 126}, "percent_of_heat_by_frequency_cm-1": {"0 to 20": 9, "20 to 40": 28, "40 to 60": 24, "60 to 80": 12, "80 to 100": 8, "100 to 120": 7, "120 to 140": 2, "140 to 160": 2, "160 to 180": 2, "180 to 200": 1, "over 200": 4}, "percent_of_heat_by_branch": {"1": 20, "2": 20, "3": 22, "4": 5, "5": 4, "6": 4, "7 to 42": 25}, "modes_that_carry_the_most_heat": [{"branch": 3, "at": "q = (0, 1/13, 0)", "equivalent_wavevectors": 2, "frequency_cm-1": 32, "speed_km_per_s": 4.9, "lifetime_ps": 41, "percent_of_heat": 3.8}, {"branch": 1, "at": "q = (1/5, 1/13, −1/5)", "equivalent_wavevectors": 4, "frequency_cm-1": 21, "speed_km_per_s": 2.3, "lifetime_ps": 90, "percent_of_heat": 2.9}, {"branch": 3, "at": "q = (1/5, 1/13, 0)", "equivalent_wavevectors": 4, "frequency_cm-1": 41, "speed_km_per_s": 4.6, "lifetime_ps": 22, "percent_of_heat": 2.7}, {"branch": 3, "at": "q = (1/5, 0, −1/5)", "equivalent_wavevectors": 2, "frequency_cm-1": 28, "speed_km_per_s": 4.4, "lifetime_ps": 41, "percent_of_heat": 2.6}, {"branch": 3, "at": "q = (1/5, 1/13, −1/5)", "equivalent_wavevectors": 4, "frequency_cm-1": 42, "speed_km_per_s": 4.5, "lifetime_ps": 17, "percent_of_heat": 2.0}, {"branch": 3, "at": "q = (1/5, 0, 0)", "equivalent_wavevectors": 2, "frequency_cm-1": 26, "speed_km_per_s": 4.5, "lifetime_ps": 32, "percent_of_heat": 1.9}, {"branch": 3, "at": "q = (0, 1/13, 1/5)", "equivalent_wavevectors": 4, "frequency_cm-1": 42, "speed_km_per_s": 4.3, "lifetime_ps": 16, "percent_of_heat": 1.7}, {"branch": 1, "at": "q = (1/5, 0, 0)", "equivalent_wavevectors": 2, "frequency_cm-1": 13, "speed_km_per_s": 2.3, "lifetime_ps": 97, "percent_of_heat": 1.6}], "heat_capacity_weighted_anharmonic_linewidth_percent_of_frequency": 3.0, "cubic_forces_at_classical_thermal_displacements_percent_of_harmonic": 17, "four_phonon_percent_of_heat_carrying_phonons_scattering": 8, "tunnelling_percent_of_conductivity": 8}, "ground_state": {"method": "r²SCAN", "program": "our DFT code", "energy_above_hull_meV_per_atom": 23, "magnetic_order_without_4f_moments": "none"}, "notes_on_the_results": {"notes": ["The direction of the lowest principal value lies 4° from the normal to a and b.", "The conductivity would be 9% higher without four-phonon scattering, and 1% lower in the relaxation-time approximation.", "Our own correction for the longest sound waves, which phono3py's mesh samples poorly, gives 12% of the conductivity.", "The grains' walls are taken to scatter every phonon. The conductivity in grains includes 0.23 W/(m K) of tunnelling, which was calculated again with the walls' scattering added to the modes' widths. The values by axis within one grain include tunnelling.", "Tunnelling isn't calculated again for the mean values without four-phonon scattering and with one isotope of each element, but is held at 0.22 W/(m K).", "By the fitted force constants, the lowest optical mode at Γ is 51 cm⁻¹, with 79% of its kinetic energy on Sm (44% on Sm3 and 31% on Sm2) and 18% on Sb; and the lowest mode of the waves that double the cell, at q = (0, 0, 1/2), is 34 cm⁻¹, moving the atoms mostly along b, with 70% of its kinetic energy on Sm (44% on Sm2 and 23% on Sm3) and 24% on Sb. Under 40 cm⁻¹ the fit can be off by tens of cm⁻¹, and can hide a weak instability. A mode can be low because its atoms are heavy, so these shares needn't show which atom is held most loosely.", "A separate calculation of its harmonic spectrum, by frozen waves, found no imaginary mode at its own wavevectors.", "The remaining notes are on the crystal's structure and ground state.", "At its size, the gap in r²SCAN is typically 20 to 40% too narrow, by our tests, and can be under half the real one."]}, "run_times": {"this_property": ["Drawing of randomly displaced supercells: 2 s on 4 vCPUs (AMD EPYC).", "Our DFT code, r²SCAN single point, 104 runs: from 9 s (42 atoms, 2×2×2 k-mesh) to 58 s (70 atoms, 24 k-points) on 16 vCPUs (AMD EPYC), summing to 33 min.", "Our DFT code, r²SCAN DFPT permittivity and Born charges with their ground state (14 atoms, 108 k-points, 1,024-point k-mesh for the field's response in a reduced basis): 12 min on 16 vCPUs (AMD EPYC).", "phono3py and FourPhonon, phonon Boltzmann transport with three-phonon scattering and randomly sampled four-phonon processes, after a fit of force constants to given forces (14 atoms, 650 three-phonon q-points): 5.3 min on 16 vCPUs (Intel Xeon).", "Together these used 13 vCPU-hours."]}}